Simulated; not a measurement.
{"formula": "Sr2NbN3", "space_group": "C2/c", "property": "phonon spectrum", "method": {"name": "harmonic phonons by finite displacements in r²SCAN", "program": "The DFT code for the forces and phonopy 4.13 for the interpolation, with our own scripts for the force constants and sums", "known_error": "In our tests of r²SCAN on insulators without moments, the highest optical frequency at Γ, without any longitudinal shift, was typically 1.3% from the measured one (91 crystals) and the entropy at 298 K 1.2% (62), with nine in ten within about 6 and 4%, but one soft polar mode was 30% too low."}, "notes": ["The force constants are from frozen waves at 6 distinct wavevectors, on a superlattice that is at least 12 Å across.", "The LO–TO splitting is from Born charges and ε∞ found by perturbation theory with r²SCAN.", "The optical frequencies at Γ are without the shift of the longitudinal modes.", "The sums over the modes are given whether or not the crystal survives to each temperature, and leave out anharmonicity and thermal expansion.", "An instability between the calculated wavevectors could be missed, as could a weak one to a uniform strain.", "The Debye temperature is that of a Debye spectrum with the same mean frequency, and can lie far from the usual one, which rests on the sound waves.", "The dispersion's lines are in the reciprocal axes of the conventional cell, and run from Γ up to the wave that doubles the primitive cell. A point with * is interpolated, which is least sure for the lowest branches, and can make a real mode imaginary. At ζ = 0 the longitudinal modes have their shift for that direction.", "Wavevectors q are in the reciprocal axes of the conventional cell. After ≡ comes the shortest equivalent one.", "The remaining notes are on the crystal's structure and ground state.", "The gap in r²SCAN is typically 20 to 30% too narrow, by our tests."], "caution": "The crystal's structure or ground state is in some doubt; see the notes after the results.", "structure": {"cell": {"a": 6.022, "b": 11.237, "c": 12.567, "beta": 92.53}, "sites": [["Sr", "8f", 0.2301, 0.1157, 0.4227], ["Sr", "8f", 0.2414, 0.2017, 0.8578], ["Nb", "8f", 0.2333, 0.4987, 0.3368], ["N", "4e", 0, 0.5874, 0.25], ["N", "4e", 0, 0.998, 0.25], ["N", "8f", 0.1669, 0.338, 0.3749], ["N", "8f", 0.2097, 0.0929, 0.0406]], "relaxed_in": "r²SCAN", "starting_structure": "a calculated one from the Materials Project"}, "values": {"has_imaginary_modes": false, "highest_frequency_cm-1": 916, "optical_frequencies_at_gamma_cm-1": [51, 73, 74, 80, 87, 100, 101, 101, 102, 109, 110, 128, 130, 132, 135, 138, 140, 144, 147, 148, 149, 160, 165, 170, 171, 171, 176, 184, 189, 193, 196, 197, 210, 218, 224, 247, 255, 268, 273, 280, 282, 311, 313, 324, 337, 340, 350, 355, 365, 366, 382, 392, 396, 401, 402, 507, 508, 646, 652, 674, 683, 685, 696, 700, 777, 808, 823, 899, 904], "highest_longitudinal_frequency_at_gamma_cm-1": 916, "frequencies_at_zone_boundary_cm-1": {"q = (0, 0, 1/2)": [35, 35, 39, 39, 69, 69, 80, 80, 101, 101, 107, 107, 109, 109, 119, 119, 136, 136, 137, 137, 146, 146, 152, 152, 165, 165, 168, 168, 179, 179, 193, 193, 197, 197, 203, 203, 225, 225, 252, 252, 271, 271, 293, 293, 298, 298, 339, 339, 349, 349, 359, 359, 377, 377, 389, 389, 405, 405, 508, 508, 653, 653, 681, 681, 689, 689, 788, 788, 819, 819, 903, 903], "q = (1/2, 1/2, 0)": [50, 63, 66, 69, 83, 83, 90, 90, 97, 104, 105, 111, 112, 115, 117, 119, 124, 127, 131, 137, 141, 142, 149, 152, 156, 160, 173, 175, 182, 183, 187, 190, 201, 214, 217, 218, 236, 243, 256, 257, 267, 277, 278, 286, 289, 298, 303, 322, 339, 350, 368, 374, 382, 385, 389, 399, 419, 420, 503, 514, 654, 655, 686, 689, 693, 714, 732, 747, 831, 835, 904, 907], "q = (1/2, 1/2, 1/2)": [51, 62, 67, 70, 82, 83, 84, 92, 97, 102, 107, 107, 116, 118, 121, 122, 126, 128, 130, 135, 142, 142, 148, 153, 157, 158, 171, 172, 180, 182, 183, 187, 206, 211, 217, 220, 240, 242, 255, 256, 272, 274, 277, 290, 296, 299, 304, 310, 342, 352, 368, 372, 377, 389, 394, 399, 417, 418, 508, 510, 646, 668, 681, 685, 696, 723, 725, 746, 833, 834, 905, 907], "q = (1, 0, 0) ≡ (0, 1, 0)": [61, 65, 74, 77, 82, 83, 94, 97, 101, 102, 105, 112, 113, 117, 123, 123, 129, 131, 132, 140, 149, 150, 151, 151, 153, 159, 162, 168, 176, 177, 181, 191, 193, 196, 203, 205, 212, 220, 221, 252, 268, 269, 274, 288, 291, 319, 327, 348, 349, 352, 357, 363, 370, 381, 381, 386, 392, 405, 502, 523, 645, 654, 687, 698, 699, 717, 744, 770, 819, 821, 898, 904], "q = (1, 0, 1/2) ≡ (0, 1, 1/2)": [69, 69, 78, 78, 80, 80, 92, 92, 101, 101, 109, 109, 115, 115, 122, 122, 130, 130, 135, 135, 151, 151, 152, 152, 158, 158, 160, 160, 175, 175, 184, 184, 194, 194, 205, 205, 214, 214, 244, 244, 267, 267, 282, 282, 300, 300, 339, 339, 349, 349, 364, 364, 374, 374, 382, 382, 402, 402, 511, 511, 650, 650, 689, 689, 710, 710, 759, 759, 820, 820, 902, 902]}, "dispersion_cm-1": {"(ζ, 0, 0)": {"ζ = 0": [0, 0, 0, 51, 73, 74, 80, 87, 100, 101, 101, 103, 109, 114, 128, 130, 132, 135, 138, 140, 146, 147, 148, 160, 164, 165, 170, 171, 176, 182, 184, 193, 196, 197, 202, 210, 218, 224, 247, 255, 268, 273, 280, 282, 313, 315, 333, 340, 350, 355, 363, 365, 366, 382, 392, 396, 401, 402, 507, 508, 652, 655, 674, 685, 692, 696, 777, 784, 808, 823, 904, 911], "ζ = 1/2*": [46, 62, 66, 70, 79, 80, 90, 94, 97, 99, 106, 110, 112, 115, 117, 118, 123, 130, 132, 138, 144, 147, 150, 155, 161, 161, 171, 173, 181, 183, 184, 194, 200, 211, 213, 215, 237, 245, 255, 257, 269, 274, 281, 287, 292, 299, 300, 322, 343, 355, 362, 374, 381, 384, 391, 397, 419, 420, 506, 513, 654, 655, 686, 691, 697, 713, 733, 741, 830, 836, 905, 908], "ζ = 1": [61, 65, 74, 77, 82, 83, 94, 97, 101, 102, 105, 112, 113, 117, 123, 123, 129, 131, 132, 140, 149, 150, 151, 151, 153, 159, 162, 168, 176, 177, 181, 191, 193, 196, 203, 205, 212, 220, 221, 252, 268, 269, 274, 288, 291, 319, 327, 348, 349, 352, 357, 363, 370, 381, 381, 386, 392, 405, 502, 523, 645, 654, 687, 698, 699, 717, 744, 770, 819, 821, 898, 904]}, "(0, ζ, 0)": {"ζ = 0": [0, 0, 0, 51, 73, 74, 80, 87, 101, 101, 101, 103, 109, 110, 128, 130, 133, 135, 139, 140, 144, 147, 148, 149, 160, 165, 171, 171, 176, 184, 189, 191, 193, 197, 205, 210, 218, 225, 255, 260, 268, 273, 280, 291, 311, 313, 324, 337, 340, 350, 355, 365, 368, 382, 392, 396, 402, 405, 507, 519, 646, 652, 674, 683, 685, 700, 777, 800, 808, 823, 899, 904], "ζ = 1/2*": [35, 40, 61, 74, 83, 88, 92, 94, 94, 99, 103, 105, 106, 112, 126, 128, 130, 131, 136, 136, 141, 145, 146, 150, 158, 159, 167, 168, 175, 183, 190, 190, 194, 196, 204, 209, 215, 223, 240, 261, 264, 265, 284, 286, 297, 318, 327, 345, 345, 349, 357, 364, 377, 378, 388, 394, 395, 401, 504, 520, 647, 652, 685, 685, 692, 704, 764, 784, 814, 825, 899, 904], "ζ = 1": [61, 65, 74, 77, 82, 83, 94, 97, 101, 102, 105, 112, 113, 117, 123, 123, 129, 131, 132, 140, 149, 150, 151, 151, 153, 159, 162, 168, 176, 177, 181, 191, 193, 196, 203, 205, 212, 220, 221, 252, 268, 269, 274, 288, 291, 319, 327, 348, 349, 352, 357, 363, 370, 381, 381, 386, 392, 405, 502, 523, 645, 654, 687, 698, 699, 717, 744, 770, 819, 821, 898, 904]}, "(0, 0, ζ)": {"ζ = 0": [0, 0, 0, 51, 74, 74, 80, 87, 100, 101, 103, 109, 110, 110, 128, 130, 132, 135, 138, 140, 145, 147, 148, 150, 160, 165, 170, 171, 173, 176, 184, 193, 195, 196, 210, 218, 224, 225, 247, 255, 270, 273, 280, 282, 311, 313, 326, 340, 349, 350, 355, 365, 366, 382, 392, 396, 401, 405, 507, 508, 652, 654, 674, 685, 686, 696, 777, 805, 808, 823, 902, 904], "ζ = 1/4*": [19, 19, 36, 47, 58, 76, 84, 93, 93, 103, 103, 108, 110, 112, 117, 129, 132, 135, 139, 139, 145, 146, 150, 150, 163, 165, 169, 169, 176, 178, 186, 192, 195, 198, 208, 213, 222, 226, 248, 255, 270, 275, 282, 287, 302, 311, 332, 340, 348, 353, 354, 363, 370, 382, 391, 392, 403, 406, 507, 508, 652, 653, 676, 685, 686, 694, 780, 797, 814, 822, 903, 904], "ζ = 1/2": [35, 35, 39, 39, 69, 69, 80, 80, 101, 101, 107, 107, 109, 109, 119, 119, 136, 136, 137, 137, 146, 146, 152, 152, 165, 165, 168, 168, 179, 179, 193, 193, 197, 197, 203, 203, 225, 225, 252, 252, 271, 271, 293, 293, 298, 298, 339, 339, 349, 349, 359, 359, 377, 377, 389, 389, 405, 405, 508, 508, 653, 653, 681, 681, 689, 689, 788, 788, 819, 819, 903, 903]}}, "density_of_states": {"bin_width_cm-1": 50, "percent_of_modes": [1, 11, 19, 14, 8, 9, 5, 10, 3, 0, 3, 0, 1, 6, 3, 2, 3, 0, 3]}, "mean_frequency_cm-1": 305, "mean_frequency_by_element_cm-1": {"Sr": 129, "Nb": 271, "N": 434}, "debye_temperature_of_the_mean_frequency_K": 585, "widest_gap_cm-1": 122, "branch_groups": [{"branches": 58, "range_cm-1": [0, 422], "kinetic_energy_percent": {"Sr": 41, "N": 41, "Nb": 18}}, {"branches": 2, "range_cm-1": [502, 523], "kinetic_energy_percent": {"N": 76, "Nb": 23}}, {"branches": 10, "range_cm-1": [645, 838], "kinetic_energy_percent": {"N": 87, "Nb": 13}}, {"branches": 2, "range_cm-1": [898, 916], "kinetic_energy_percent": {"N": 98}}], "zero_point_energy_meV_per_atom": 56.8, "vibrational_free_energy_meV_per_atom": {"50 K": 56, "100 K": 54, "200 K": 41, "298 K": 19, "600 K": -85, "1000 K": -280}, "vibrational_entropy_J_per_K_mol_atoms": {"50 K": 2.2, "100 K": 7.6, "200 K": 17.5, "298 K": 25.0, "600 K": 40.4, "1000 K": 52.6}, "isochoric_heat_capacity_J_per_K_mol_atoms": {"50 K": 4.8, "100 K": 11.0, "200 K": 17.3, "298 K": 20.2, "600 K": 23.4, "1000 K": 24.3}, "isochoric_specific_heat_at_298_K_J_per_g_K": 0.391, "mean_on_site_force_constant_N_per_m": {"Sr": 100, "Nb": 597, "N": 201}, "rms_displacement_along_one_axis_at_298_K_Å": {"Sr": 0.092, "Nb": 0.068, "N": 0.102}, "rms_displacement_along_one_axis_at_0_K_Å": {"Sr": 0.042, "Nb": 0.033, "N": 0.063}, "rms_displacement_by_axis_at_298_K_Å": {"Sr": {"a": 0.104, "b": 0.083, "c": 0.087}, "Nb": {"a": 0.067, "b": 0.068, "c": 0.067}, "N": {"a": 0.11, "b": 0.098, "c": 0.098}}}, "ground_state": {"method": "r²SCAN", "program": "dft", "energy_above_hull_meV_per_atom": 0, "magnetic_order": "none"}, "notes_on_the_results": {"notes": ["The zone's boundary is listed only where a wave doubles the cell. The softest mode there has 56% of its kinetic energy on Sr, 31% on Nb and 13% on N, and moves the atoms mostly along a. N moves furthest.", "The remaining notes are on the crystal's structure and ground state.", "Learned potentials relaxed some other structures of this formula and put them higher, and DFT didn't calculate them, so one may still be lower."]}, "run_times": {"this_property": ["r²SCAN single point, 170 runs: from 17 s (24 atoms, 64 k-points) to 99 s (48 atoms, 32 k-points) on 16 vCPUs, summing to 1.9 h.", "r²SCAN DFPT permittivity and Born charges with their ground state (24 atoms, 40 k-points, further k-points of its own for the field's response): 37 s on 16 vCPUs (AMD EPYC).", "phonopy, phonon spectrum and thermal properties from given force constants (24 atoms): 10 s on 4 vCPUs (AMD EPYC).", "phonopy, phonon density of states from given force constants (24 atoms): 5 s on 4 vCPUs (AMD EPYC).", "phonopy, phonon dispersion from given force constants (24 atoms): 2 s on 4 vCPUs (AMD EPYC).", "Together these used 31 vCPU-hours."]}}